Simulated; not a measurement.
{"formula": "Ba2AgAuP2", "space_group": "P-6m2", "property": "Bader charges", "method": {"name": "r²SCAN+rVV10, with Bader's analysis of the density", "program": "our DFT code", "known_error": "In our tests on over 100 crystals, our DFT code's and VASP's mean charges of an element differed by 0.01 e in the median, and by about 0.3 e at most, in perchlorates, where our DFT code's match a calculation with all the electrons."}, "notes": ["Sites are numbered by element in the order of the structure's list, and are given only where an element's atoms differ by 0.05 e or more.", "A Bader charge is not an oxidation state: in a salt it's usually smaller, and in an alloy it also counts how the atoms share the space.", "Our own script averages the atoms' charges, and gives any maximum of the density on a bond between two like atoms of a non-metal or metalloid to those atoms.", "Electrons between the atoms, as in an electride, count as an atom's unless the density has a maximum there.", "The values leave out spin–orbit coupling."], "structure": {"cell": {"a": 4.445, "c": 8.951}, "sites": [["Ba", "2g", 0, 0, 0.2501], ["Ag", "1c", "1/3", "2/3", 0], ["Au", "1f", "2/3", "1/3", 0.5], ["P", "1d", "1/3", "2/3", 0.5], ["P", "1e", "2/3", "1/3", 0]], "relaxed_in": "r²SCAN+rVV10", "starting_structure": "a calculated one from the Open Quantum Materials Database"}, "values": {"mean_charges_e": {"Ba": 1.35, "Ag": -0.15, "Au": -0.54, "P": -1.01}, "charges_of_unlike_sites_e": {"P1": -0.84, "P2": -1.17}, "mean_basin_volumes_Å3": {"Ba": 25.7, "Ag": 22.7, "Au": 26.1, "P": 26.5}}, "ground_state": {"method": "r²SCAN+rVV10", "program": "our DFT code", "energy_above_hull_meV_per_atom": 1, "magnetic_order": "none"}, "run_times": {"this_property": ["Our DFT code, r²SCAN+rVV10 single point with Bader charges (6 atoms, 726 k-points): 24 s on 4 vCPUs (AMD EPYC)."]}}